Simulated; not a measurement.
{"formula": "Ba4Mn2O7", "space_group": "Cmce", "property": "lattice thermal conductivity", "of": {"temperature_K": 600}, "method": {"name": "the phonons' Boltzmann equation with three-phonon, four-phonon and isotope scattering but none by spins, and wave-like tunnelling between branches, on forces from r²SCAN+U", "program": "The DFT code, phono3py 4.13 and FourPhonon 1.3, with our own scripts for the force constants", "known_error": "In our test of r²SCAN near 300 K on 7 crystals with such strongly damped phonons, it was typically a factor of 1.4 from the measured value, and mostly too low. None of those was a metal or a magnet, or held hydrogen."}, "notes": ["The crystal is taken as perfectly ordered, and any mixing of its elements on one kind of site, as in a solid solution, would usually lower the conductivity, and greatly if their masses differ widely.", "The conductivity is a mean over directions, for the perfect lattice as it is at 0 K, whether or not that survives to this temperature.", "The force constants were fitted to the forces in 54 randomly displaced supercells, with Born charges found by perturbation theory with PBEsol+U, on the crystal as relaxed in that, with a U of 3.9 eV on Mn.", "The forces are those of the antiferromagnetic state that was calculated, at 0 K. Heat that the spins carry is left out, and so is their scattering of phonons. That scattering would lower the lattice's part, above all where the spins are disordered. In our test at 300 K, MnF₂, MnO and MnTe, and NiO and Fe₂O₃ with a U, came out at 0.7 to 1.4 times their measured conductivities, but Cr₂O₃ at 3.4 times.", "The strongest bonds set the cubic forces' share, which says little of a loosely held atom.", "The carriers' medians are weighted by the heat that each mode carries, and that of the free path needn't be the product of the other two. These medians follow whichever modes still carry the heat, so more scattering can raise them.", "Branches are counted from the lowest at each wavevector.", "The phonons' mesh has 270 wavevectors, and a listed mode's share of the heat is that of all its equivalent wavevectors together. The modes nearest Γ also stand for the longer waves that the mesh misses, so their shares, and those of the lowest frequencies, depend on the mesh.", "Tunnelling between branches is in the conductivity, and is left out of the shares of the heat and of the medians.", "The heat capacity and the diffusivity too are the vibrations' alone.", "Wavevectors q are in the reciprocal axes of the conventional cell.", "The remaining notes are on the crystal's structure and ground state.", "In our tests on oxides, the gap in r²SCAN with a U missed measured ones by 0.5 eV on average, and was about as often too wide as too narrow.", "r²SCAN+U can choose the wrong magnetic order, or give one to a crystal that really has none."], "caution": "Some of these results are doubtful; see the notes after them.", "structure": {"cell": {"a": 13.134, "b": 5.714, "c": 11.303}, "sites": [["Ba", "16g", 0.1457, 0.2384, 0.1271], ["Mn", "8f", 0, 0.2398, 0.8714], ["O", "4a", 0, 0, 0], ["O", "8f", 0, 0.0011, 0.2672], ["O", "16g", 0.148, 0.2354, 0.384]], "relaxed_in": "r²SCAN+U (U = 1.7 eV on Mn)", "starting_structure": "a guess, made by putting other elements into another crystal's structure, and relaxing or resizing it with learned potentials"}, "values": {"conductivity_W_per_m_K": 2.6, "conductivity_by_axis_W_per_m_K": {"a": 2.3, "b": 2.6, "c": 2.7}, "isotopically_pure_conductivity_W_per_m_K": 2.6, "conductivity_in_100_nm_grains_W_per_m_K": 2.0, "conductivity_by_axis_within_one_100_nm_grain_W_per_m_K": {"a": 1.7, "b": 2.1, "c": 2.1}, "frequency_below_which_heat_is_carried_in_100_nm_grains_cm-1": {"50%": 58, "90%": 222}, "percent_of_heat_by_the_lowest_three_branches_in_100_nm_grains": 60, "lattice_thermal_diffusivity_mm2_per_s": 1.1, "isochoric_heat_capacity_MJ_per_m3_K": 2.43, "heat_carriers": {"median_free_path_nm": 25, "median_speed_km_per_s": 2.6, "median_lifetime_ps": 7.6, "percent_of_heat_capacity_that_carries_half_the_heat": 0.58}, "frequency_below_which_heat_is_carried_cm-1": {"50%": 49, "90%": 137}, "percent_of_heat_by_frequency_cm-1": {"0 to 50": 50, "50 to 100": 33, "100 to 150": 8, "150 to 200": 1, "200 to 250": 2, "250 to 300": 1, "over 300": 5}, "percent_of_heat_by_branch": {"1": 29, "2": 21, "3": 20, "4": 4, "5": 5, "6": 1, "7 to 78": 20}, "modes_that_carry_the_most_heat": [{"branch": 1, "at": "q = (0, 0, 1/5)", "equivalent_wavevectors": 2, "frequency_cm-1": 16, "speed_km_per_s": 2.7, "lifetime_ps": 94, "percent_of_heat": 3.4}, {"branch": 2, "at": "q = (1/3, 0, 0)", "equivalent_wavevectors": 2, "frequency_cm-1": 22, "speed_km_per_s": 2.5, "lifetime_ps": 66, "percent_of_heat": 3.4}, {"branch": 3, "at": "q = (0, 1/9, 1/5)", "equivalent_wavevectors": 4, "frequency_cm-1": 44, "speed_km_per_s": 4.8, "lifetime_ps": 14, "percent_of_heat": 3.3}, {"branch": 3, "at": "q = (1/3, 1/9, 1/5)", "equivalent_wavevectors": 8, "frequency_cm-1": 60, "speed_km_per_s": 4.6, "lifetime_ps": 7.2, "percent_of_heat": 3.1}, {"branch": 1, "at": "q = (0, 1/9, 1/5)", "equivalent_wavevectors": 4, "frequency_cm-1": 23, "speed_km_per_s": 2.8, "lifetime_ps": 34, "percent_of_heat": 2.5}, {"branch": 3, "at": "q = (0, 0, 1/5)", "equivalent_wavevectors": 2, "frequency_cm-1": 31, "speed_km_per_s": 5.0, "lifetime_ps": 19, "percent_of_heat": 2.5}, {"branch": 1, "at": "q = (1/3, 0, 0)", "equivalent_wavevectors": 2, "frequency_cm-1": 21, "speed_km_per_s": 2.5, "lifetime_ps": 47, "percent_of_heat": 2.3}, {"branch": 1, "at": "q = (0, 1/9, 0)", "equivalent_wavevectors": 2, "frequency_cm-1": 16, "speed_km_per_s": 2.6, "lifetime_ps": 59, "percent_of_heat": 2.2}], "heat_capacity_weighted_anharmonic_linewidth_percent_of_frequency": 4.8, "cubic_forces_at_classical_thermal_displacements_percent_of_harmonic": 23, "four_phonon_percent_of_heat_carrying_phonons_scattering": 8, "tunnelling_percent_of_conductivity": 18}, "ground_state": {"method": "r²SCAN+U", "program": "dft", "energy_above_hull_meV_per_atom": 0, "magnetic_order": "antiferromagnetic"}, "notes_on_the_results": {"notes": ["The conductivity would be 7% higher without four-phonon scattering, and unchanged in the relaxation-time approximation.", "Our own correction for the longest sound waves, which phono3py's mesh samples poorly, gives 13% of the conductivity.", "The grains' walls are taken to scatter every phonon. The conductivity in grains includes 0.45 W/(m K) of tunnelling, which was calculated again with the walls' scattering added to the modes' widths. The values by axis within one grain include tunnelling.", "Tunnelling isn't calculated again for the mean values without four-phonon scattering and with one isotope of each element, but is held at 0.45 W/(m K).", "By the fitted force constants, the lowest optical mode at Γ is 67 cm⁻¹, moving the atoms mostly along b, with 82% of its kinetic energy on Ba; and the lowest mode of the waves that double the cell, at q = (0, 0, 1/2), is 40 cm⁻¹, moving the atoms mostly along a, with 73% of its kinetic energy on Ba, 14% on O and 13% on Mn. Under 40 cm⁻¹ the fit can be off by tens of cm⁻¹, and can hide a weak instability. A mode can be low because its atoms are heavy, so these shares needn't show which atom is held most loosely.", "At 600 K its phonons are strongly damped. Heat then also shifts their frequencies, which is left out, and can change the value by a third or more.", "A separate calculation of its harmonic spectrum, by frozen waves, found no imaginary mode at its own wavevectors."]}, "run_times": {"this_property": ["Drawing of randomly displaced supercells: 2 s on 4 vCPUs (AMD EPYC).", "r²SCAN+U single point, 58 runs (spin-polarised): from 15 s (78 atoms, 3 k-points) to 2.2 min (130 atoms, 6 k-points) on 16 vCPUs (AMD EPYC), summing to 53 min.", "PBEsol+U single point, 2 runs (26 atoms, 24 k-points, spin-polarised): 27 to 38 s each on 4 vCPUs (AMD EPYC).", "PBEsol+U single point (26 atoms, 120 k-points, spin-polarised): 47 s on 16 vCPUs (AMD EPYC).", "PBEsol+U search for the lowest filling of the orbitals (26 atoms, 12 k-points, spin-polarised, light settings): 22 s on 4 vCPUs (AMD EPYC).", "PBEsol+U relaxation (26 atoms, 24 k-points, spin-polarised, 5 steps): 21 s on 16 vCPUs (AMD EPYC).", "PBEsol+U single point with band energies, 2 runs (26 atoms, 120 k-points, spin-polarised): 29 s (bands at 13 k-points) and 46 s (bands at 50 k-points) on 16 vCPUs (AMD EPYC).", "PBEsol+U DFPT permittivity and Born charges with their ground state (26 atoms, 48 k-points, further k-points of its own for the field's response, spin-polarised): 46 s on 16 vCPUs (AMD EPYC).", "phono3py and FourPhonon, phonon Boltzmann transport with three-phonon scattering and randomly sampled four-phonon processes, after a fit of force constants to given forces (26 atoms, 270 three-phonon q-points): 5.7 min on 16 vCPUs (AMD EPYC).", "Together these used 17 vCPU-hours."]}}